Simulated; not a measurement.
{"material": "LaPd2Si2", "space_group": "I4/mmm (139)", "method": "Plane-wave PAW DFT in our DFT code, on a perfect, fully ordered crystal, which may really be disordered, or stable only at another pressure or temperature. The main method, r²SCAN, relaxed it at 0 K within its space group, and searched its primitive cell for a lower electronic or magnetic state. Its Fermi surface is in r²SCAN, PBEsol, LAK (the meta-GGA of Lebeda, Aschebrock and Kümmel), HSE06 and r²SCAN with spin–orbit coupling, all from that structure and any moments, with no further search. Spin–orbit coupling is left out unless it's named. The interpolated bands were cut into sheets at a row of energies, for a thermal mean at 295 K, and Chambers's formula was summed over the electrons' semiclassical orbits on them, without magnetic breakdown. Except in any section on phonons, the scattering isn't calculated. Every state is assumed to have either the same mean free path λ or the same relaxation time, whose size then cancels from the weak-field Hall coefficient.", "definitions": "The Hall tensor R is that of E = (R B) × J, and is negative for electrons. Its mean is a third of its trace. The Hall density is 1/|eR|, from that mean, and counts the carriers only for a single round pocket. ρλ is the resistivity times an equal path, and its mean is that of the mean conductivity. The Hall mobility is the size of the mean R over the mean resistivity, so in an anisotropic metal it mixes directions. It's left out where the anisotropy is extreme, or puts it above the mobility for every choice of axes. The ballistic conductance is per area of the named plane. x lies along a, y in the plane of a and b, and z at right angles to both.", "tests": "Our tests, as shares of a Hall tensor's largest component (or of 0.5e-10 m³/C, if that is more), for assumed scattering: in the main method, finer meshes and sheets moved about 4,000 metals' tensors at 0 K by a median 0.3%, about one in 100 by over 10%, and the worst by 56%. Our own sum over the triangles stands in for the orbits where the usual sheets failed, where ρλ differs over tenfold between directions, or where the tensors at 0 and 295 K lie very far apart. In PBEsol, VASP with BoltzTraP2 repeated 131 cells of up to 8 atoms within a median 2.5% for equal paths and 5% for equal times, though a tenth were over about 20% off, and the worst 73%. The finer settings moved the mean transverse magnetoresistance at 100 T nm by a median 0.3% of itself and up to 20%, where it's over 0.001%. HSE06's k-mesh is twice as coarse as the others', and neither it nor the phonons' meshes were tested.", "lab_check": "Our Hall coefficients missed their lab check, which was fixed beforehand for equal paths. In 15 nonmagnetic compounds at room temperature, two of them silicides and none an aluminide, the main method's differed from the measured ones by a median 59%, with one sign wrong, and 5 of 14 elements' signs were wrong too. For equal times the compounds' differed by 57%, with no sign wrong. With the phonons' own scattering they differed by 39%, with no sign wrong, in the 14 that gave a value. Most of the measurements are of films or were read off figures, and three doubtful ones were left out. Other studies of three of our worst misses, which we looked for only afterwards, differ from those used by up to tenfold and lie nearer to ours, so these figures may overstate our errors up to twofold.", "series": ["Crystals in I4/mmm with 2 Pd, 2 Si and 1 X in the primitive cell: Hall coefficients", "Crystals in I4/mmm with 1 La, 2 Si and 2 X in the primitive cell: Hall coefficients", "Crystals in I4/mmm with 1 La, 2 Pd and 2 X in the primitive cell: Hall coefficients"], "doubts": ["Some of these results are doubtful; see the notes after them."], "with_the_phonons'_scattering": "Its phonons weren't calculated, so its stability is unchecked too.", "Hall_coefficient_at_295_K_for_assumed_scattering_1e-10_m3_C": {"r²SCAN": {"equal_mean_free_paths": {"field along a": 1.62, "field along c": -1.48, "mean": 0.584}, "equal_relaxation_times": {"field along a": 1.46, "field along c": -2.28, "mean": 0.213}}, "PBEsol": {"equal_mean_free_paths": {"field along a": 1.6, "field along c": -1.2, "mean": 0.67}, "equal_relaxation_times": {"field along a": 1.47, "field along c": -2.24, "mean": 0.236}}, "LAK": {"equal_mean_free_paths": {"field along a": 1.57, "field along c": -1.53, "mean": 0.541}, "equal_relaxation_times": {"field along a": 1.3, "field along c": -2.04, "mean": 0.186}}, "HSE06": {"equal_mean_free_paths": {"field along a": 1.67, "field along c": -1.53, "mean": 0.6}, "equal_relaxation_times": {"field along a": 1.32, "field along c": -1.88, "mean": 0.253}}, "r²SCAN with spin–orbit coupling": {"equal_mean_free_paths": {"field along a": 1.61, "field along c": -1.47, "mean": 0.585}, "equal_relaxation_times": {"field along a": 1.58, "field along c": -2.23, "mean": 0.313}}}, "its_mean_for_equal_paths": {"sign": "All 5 methods with a value have it positive, though they share that assumption.", "range_across_methods_1e-10_m3_C": 0.129, "as_percent_of_their_mean_size": 22.0}, "from_that_mean": {"r²SCAN": {"sign": "as of holes", "Hall_density_1e22_per_cm3": 10.7, "Hall_density_per_atom": 1.95, "Hall_mobility_for_each_nm_of_path_cm2_V_s": 0.479}, "PBEsol": {"sign": "as of holes", "Hall_density_1e22_per_cm3": 9.31, "Hall_density_per_atom": 1.7, "Hall_mobility_for_each_nm_of_path_cm2_V_s": 0.554}, "LAK": {"sign": "as of holes", "Hall_density_1e22_per_cm3": 11.5, "Hall_density_per_atom": 2.11, "Hall_mobility_for_each_nm_of_path_cm2_V_s": 0.442}, "HSE06": {"sign": "as of holes", "Hall_density_1e22_per_cm3": 10.4, "Hall_density_per_atom": 1.9, "Hall_mobility_for_each_nm_of_path_cm2_V_s": 0.49}, "r²SCAN with spin–orbit coupling": {"sign": "as of holes", "Hall_density_1e22_per_cm3": 10.7, "Hall_density_per_atom": 1.95, "Hall_mobility_for_each_nm_of_path_cm2_V_s": 0.476}}, "by_band_in_r²SCAN_for_equal_paths": {"about": "The bands near the Fermi level, upwards in energy, but for those with next to no part. Two that a screw axis sticks together on a face of the zone count as one.", "bands": [{"percent_of_the_conductivity": 22.9, "part_of_the_mean_Hall_coefficient_1e-10_m3_C": 0.975}, {"percent_of_the_conductivity": 51.8, "part_of_the_mean_Hall_coefficient_1e-10_m3_C": 0.825}, {"percent_of_the_conductivity": 25.3, "part_of_the_mean_Hall_coefficient_1e-10_m3_C": -1.22}]}, "magnetoresistance": {"about": "The rise of the resistivity in a field, in % and to no finer than 0.001, for equal paths. It depends only on the field times the path. A mean is over fields and currents along x, y and z. These values have no lab check.", "transverse_mean": {"r²SCAN": {"100 T nm": 0.79, "1000 T nm": 20.0}, "PBEsol": {"100 T nm": 0.78, "1000 T nm": 21.0}, "LAK": {"100 T nm": 0.75, "1000 T nm": 19.0}, "HSE06": {"100 T nm": 0.73, "1000 T nm": 19.0}, "r²SCAN with spin–orbit coupling": {"100 T nm": 0.69, "1000 T nm": 20.0}}, "longitudinal_mean": {"r²SCAN": {"100 T nm": 0.25, "1000 T nm": 9.5}, "PBEsol": {"100 T nm": 0.25, "1000 T nm": 9.6}, "LAK": {"100 T nm": 0.24, "1000 T nm": 9.8}, "HSE06": {"100 T nm": 0.23, "1000 T nm": 9.6}, "r²SCAN with spin–orbit coupling": {"100 T nm": 0.21, "1000 T nm": 9.2}}, "in_r²SCAN_at_100_T_nm": {"field along x": {"current along x": 0.29, "current along y": 0.67, "current along z": 1.1}, "field along y": {"current along x": 0.67, "current along y": 0.29, "current along z": 1.1}, "field along z": {"current along x": 0.55, "current along y": 0.55, "current along z": 0.15}}}, "Fermi_surface": {"r²SCAN": {"rho_lambda_1e-16_ohm_m2": {"along a": 15.4, "along c": 8.59, "mean": 12.2}, "mean_speed_1e5_m_s": 6.78, "ballistic_conductance_1e15_S_m2": {"(001)": 0.734, "(100)": 0.525, "(110)": 0.514, "(101)": 0.585, "(111)": 0.545}}, "PBEsol": {"rho_lambda_1e-16_ohm_m2": {"along a": 15.1, "along c": 8.63, "mean": 12.1}, "mean_speed_1e5_m_s": 6.26, "ballistic_conductance_1e15_S_m2": {"(001)": 0.734, "(100)": 0.53, "(110)": 0.521, "(101)": 0.59, "(111)": 0.554}}, "LAK": {"rho_lambda_1e-16_ohm_m2": {"along a": 15.5, "along c": 8.57, "mean": 12.2}, "mean_speed_1e5_m_s": 6.99, "ballistic_conductance_1e15_S_m2": {"(001)": 0.735, "(100)": 0.524, "(110)": 0.511, "(101)": 0.582, "(111)": 0.542}}, "HSE06": {"rho_lambda_1e-16_ohm_m2": {"along a": 15.6, "along c": 8.57, "mean": 12.3}, "mean_speed_1e5_m_s": 8.25, "ballistic_conductance_1e15_S_m2": {"(001)": 0.735, "(100)": 0.522, "(110)": 0.508, "(101)": 0.581, "(111)": 0.54}}, "r²SCAN with spin–orbit coupling": {"rho_lambda_1e-16_ohm_m2": {"along a": 15.5, "along c": 8.69, "mean": 12.3}, "mean_speed_1e5_m_s": 6.7, "ballistic_conductance_1e15_S_m2": {"(001)": 0.726, "(100)": 0.519, "(110)": 0.511, "(101)": 0.579, "(111)": 0.542}}}, "at_0_K": {"Hall_coefficient_1e-10_m3_C": {"r²SCAN": {"equal_mean_free_paths": {"field along a": 1.66, "field along c": -1.52, "mean": 0.598}, "equal_relaxation_times": {"field along a": 1.49, "field along c": -2.29, "mean": 0.227}}}, "largest_change_of_a_component_with_finer_meshes_and_sheets_in_r²SCAN": {"equal_mean_free_paths": {"1e-10_m3_C": 0.002, "percent_of_the_largest_component": 0.1}, "equal_relaxation_times": {"1e-10_m3_C": 0.0, "percent_of_the_largest_component": 0.0}}}, "copper_calculated_likewise": {"Hall_coefficient_at_295_K_1e-10_m3_C": {"with_the_phonons'_scattering": {"r²SCAN": -0.399, "PBEsol": -0.389, "RPBE": -0.477}, "equal_mean_free_paths": {"r²SCAN": -0.357, "PBEsol": -0.358, "LAK": -0.35, "HSE06": -0.375}, "equal_relaxation_times": {"r²SCAN": -0.452, "PBEsol": -0.453, "LAK": -0.444, "HSE06": -0.472}}, "transverse_magnetoresistance_at_100_T_nm_percent": {"r²SCAN": 0.027, "PBEsol": 0.027, "LAK": 0.027, "HSE06": 0.028}}, "structure_in_r²SCAN": {"conventional_cell": {"lengths_A": [4.294, 4.294, 9.9238], "angles_deg": [90.0, 90.0, 90.0]}, "primitive_vectors_A": [[-2.147, 2.147, 4.9619], [2.147, -2.147, 4.9619], [2.147, 2.147, -4.9619]], "fractional_sites": [["La", 0.0, 0.0, 0.0], ["Pd", 0.75, 0.25, 0.5], ["Pd", 0.25, 0.75, 0.5], ["Si", 0.3785, 0.3785, 0.0], ["Si", 0.6215, 0.6215, 0.0]]}, "notes_on_the_results": {"doubts": ["In r²SCAN its bands' parts of the mean Hall coefficient for equal paths nearly cancel, so unequal scattering could change even its sign."]}, "run_times": ["r²SCAN relaxation of the crystal, with a search for lower electronic states, in our DFT code (5 atoms): 442 s on 32 vCPUs (AMD EPYC 9755).", "r²SCAN Fermi sheets at 295 K, with their orbits in a magnetic field, in our DFT code (5 atoms): 199 s on 16 vCPUs (Intel Xeon).", "r²SCAN Fermi sheets at 0 K, with their orbits in a magnetic field, in our DFT code, 2 runs (5 atoms): 27 to 120 s each on 16 vCPUs (Intel Xeon).", "PBEsol Fermi sheets at 295 K, with their orbits in a magnetic field, in our DFT code (5 atoms): 183 s on 16 vCPUs (AMD EPYC 9755).", "LAK Fermi sheets at 295 K, with their orbits in a magnetic field, in our DFT code (5 atoms): 247 s on 16 vCPUs (Intel Xeon).", "HSE06 Fermi sheets at 295 K, with their orbits in a magnetic field, in our DFT code (5 atoms): 194 s on 16 vCPUs (Intel Xeon).", "r²SCAN with spin–orbit coupling Fermi sheets at 295 K, with their orbits in a magnetic field, in our DFT code (5 atoms): 144 s on 16 vCPUs (AMD EPYC 9755)."]}